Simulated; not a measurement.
{"formula": "LaRh2Sn", "space_group": "R-3m", "property": "electric field gradients and quadrupole couplings", "method": {"name": "r²SCAN", "program": "dft", "known_error": "In our tests on 74 crystals, 83 quadrupole couplings of various elements lay typically 10% from the measured ones, and within 25% four times in five, though small ones can be far off."}, "notes": ["The gradients are for atoms at rest. Vzz is the tensor's principal value of largest size. A coupling is the size of eQVzz/h, for the isotope's tabulated quadrupole moment Q (Stone, IAEA, INDC(NDS)-0833, 2021).", "Spin–orbit coupling is left out, which can move the gradients at and beside Sn. In our tests it moved some heavy elements' by next to nothing, and Bi's in Bi₂Se₃ by over half."], "caution": "Some of these results are doubtful; see the notes after them.", "structure": {"cell": {"a": 4.553, "c": 14.427}, "sites": [["La", "3a", 0, 0, 0], ["Rh", "6c", 0, 0, 0.2049], ["Sn", "3b", 0, 0, 0.5]], "relaxed_in": "r²SCAN", "starting_structure": "a calculated one from the Alexandria database"}, "values": {"sites": {"La": {"Vzz_1e21_V_per_m2": -15.8, "asymmetry": 0.0, "Vzz_axis": "along c (towards a neighbouring Rh)", "isotope": "139La", "quadrupole_coupling_size_MHz": 78.7, "highest_NQR_line_MHz": 16.9}, "Rh": {"Vzz_1e21_V_per_m2": 8.58, "asymmetry": 0.0}, "Sn": {"Vzz_1e21_V_per_m2": 17.3, "asymmetry": 0.0}}}, "ground_state": {"method": "r²SCAN", "program": "dft", "energy_above_hull_meV_per_atom": 49, "magnetic_order": "none"}, "notes_on_the_results": {"notes": ["At Rh and Sn, a coarser mesh of k-points may change the gradient by up to a quarter, or by 0.04 × 10²¹ V/m² where it is small.", "The remaining notes are on the crystal's structure and ground state.", "Another structure of this formula, one from Alexandria in space group P6_3/mmc, lies 10 meV per atom below the crystal."]}, "run_times": {"this_property": ["r²SCAN single point with electric field gradients, 2 runs (4 atoms): 17 s (5,488 k-points) and 40 s (12,800 k-points) on 16 vCPUs (Intel Xeon)."]}}